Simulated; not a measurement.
{"material": "amorphous Ti₅₇Ga₃₇Ta₆ oxide", "family": "optical oxide films and glasses", "design": {"base": "Ti", "second": "Ga", "second_percent": 37, "third": "Ta", "third_percent": 6, "fourth": null, "fourth_percent": 0}, "nominal_atomic_percent": {"Ga": 13.01, "O": 64.85, "Ta": 2.11, "Ti": 20.04}, "method": "One cell of this glass, which learned potentials quenched from the melt and DFT then relaxed. One cell's values scatter about the glass's. Springs kept the hot anions from pairing. So fast a quench leaves more disorder than a real glass has, and the composition may really crystallise or unmix. VASP then calculated the cells in r²SCAN+rVV10 at one k-point, without spin. A cell counts as relaxed if no force is over 0.15 eV/Å. A learned potential proposes how the ions follow a strain or a field, and directions in which it slides are pinned. That can leave one cell's modulus a fifth too high. The moduli are Voigt's averages, an upper bound. Neighbours are counted within 1.32 times the cation's usual distance to its three nearest anions, and their means are over the cations. The mean bond length averages each kind of bond's median. The formation energy is from the elements' crystals and molecules, whose runs had their own cutoff and k-meshes, with no correction. The electrons' responses are plain r²SCAN's. The spectrum is of independent electrons on a finer mesh, with the empty bands raised by HSE06's shift. Tauc's line is fitted where α is 30,000 to 200,000 per cm, and no gap is given where it ends well below the cells' lowest transitions. The index is at 633 nm, from ε∞ in a finite field, with that spectrum's dispersion.", "check_against_measurements": {"summary": "Against measurements on dense films and bulk glasses of oxides and oxynitrides, this method's mean error, and its root-mean-square error in a change, were: density 1% low and 5% (45 cases); Young's modulus 18% low and 21% (29 cases); index 1% high and 3% (34 cases); dielectric constant κ 3% low and 37% (76 cases); Tauc gap 13% low and 23% (31 cases, and 1 with no value). Over amorphous materials of all sorts, they were 1% high and 2% for 50 bond lengths, and 1% high and 13% for 53 coordination numbers. No formation energy or thermal conductivity was compared.", "properties": {"density": {"bar": "met", "least_change_taken_as_resolved": "12%"}, "Young's modulus": {"bar": "missed, with an error in a change of 21% (23% among films), against a bar of 11% and 64% for predicting no change", "least_change_taken_as_resolved": "26%"}, "refractive index": {"bar": "missed, with an error in a change of 4.1% among films, against a bar of 3.5% and 19% for predicting no change", "least_change_taken_as_resolved": "7%"}, "dielectric constant κ": {"bar": "missed, with an error in a change of 37% (45% among films), against a bar of 15% and 90% for predicting no change", "least_change_taken_as_resolved": "57%"}, "Tauc gap": {"bar": "missed, with an error in a change of 23%, against a bar of 9% and 39% for predicting no change", "least_change_taken_as_resolved": "26%"}, "mean bond length": {"bar": "missed, with an error in a change of 2.7% among films, against a bar of 2% and 22% for predicting no change", "least_change_taken_as_resolved": "4%"}, "mean coordination number": {"bar": "missed, with an error in a change of 13% (15% among films), against a bar of 10% and 69% for predicting no change", "least_change_taken_as_resolved": "17%"}}}, "atoms_in_the_cell": {"Ga": 12, "O": 63, "Ta": 2, "Ti": 20}, "density_g_per_cm3": 4.62, "youngs_modulus_gpa": 118.723, "mean_coordination": 5.206, "mean_bond_length_angstrom": 1.923, "formation_energy_ev_per_atom": -2.863, "bulk_modulus_gpa": 93.098, "shear_modulus_gpa": 46.108, "failures": [], "structure_from_the_learned_potential": {"cubic_cell_side_angstrom": 10.45, "positions_angstrom": {"Ga": [[1.175, 6.903, 5.749], [6.457, 8.123, 4.656], [6.814, 10.054, 7.352], [5.946, 0.262, 0.804], [9.532, 2.086, 4.419], [7.87, 5.235, 3.771], [4.143, 9.671, 9.393], [2.289, 0.837, 7.504], [9.136, 6.893, 1.897], [1.112, 0.651, 10.414], [0.79, 4.754, 3.339], [4.367, 0.029, 3.778]], "O": [[7.802, 9.355, 4.388], [0.702, 2.941, 3.877], [4.366, 6.728, 5.565], [7.412, 6.37, 2.17], [1.767, 1.101, 5.785], [0.965, 8.313, 4.386], [7.697, 9.938, 1.189], [8.622, 1.653, 2.799], [6.148, 1.271, 7.127], [5.347, 6.684, 0.365], [2.658, 3.579, 5.872], [6.988, 1.888, 0.639], [9.723, 7.142, 5.866], [3.667, 10.11, 7.621], [0.153, 9.745, 6.162], [8.352, 0.316, 8.654], [1.923, 5.773, 4.425], [6.917, 4.611, 10.336], [5.262, 8.765, 3.335], [0.477, 9.751, 1.17], [8.004, 6.902, 9.53], [5.736, 9.04, 6.128], [4.681, 6.022, 2.76], [6.83, 2.012, 4.518], [0.212, 3.307, 7.279], [6.717, 4.003, 2.707], [10.218, 0.205, 3.881], [8.987, 1.719, 6.159], [1.628, 4.835, 1.716], [2.4, 9.612, 10.108], [4.54, 3.825, 0.663], [8.995, 5.364, 7.667], [8.454, 3.091, 8.767], [4.309, 7.789, 8.49], [2.53, 0.647, 3.336], [2.255, 4.526, 9.334], [3.338, 3.726, 3.326], [6.23, 9.296, 8.98], [9.65, 5.611, 3.166], [4.633, 1.021, 10.022], [6.974, 6.37, 4.983], [1.556, 5.649, 7.208], [2.178, 2.018, 0.489], [6.808, 3.936, 6.811], [8.768, 3.939, 4.928], [10.032, 8.209, 8.477], [2.971, 2.372, 8.254], [0.765, 0.526, 8.551], [5.06, 4.29, 5.17], [3.309, 9.39, 4.993], [4.331, 1.558, 4.966], [9.39, 8.497, 2.796], [9.779, 1.275, 0.479], [2.297, 7.815, 6.986], [2.837, 8.009, 2.024], [8.3, 8.989, 6.835], [9.856, 4.688, 0.037], [5.416, 0.942, 2.498], [2.247, 6.915, 9.976], [4.385, 5.28, 7.826], [0.172, 7.044, 0.821], [4.932, 9.148, 0.668], [6.663, 6.853, 7.548]], "Ta": [[2.606, 2.413, 4.396], [9.281, 10.284, 2.077]], "Ti": [[9.84, 9.861, 7.814], [8.445, 4.943, 9.456], [1.641, 8.262, 0.702], [9.435, 8.808, 4.923], [6.836, 2.193, 2.706], [3.826, 5.344, 4.254], [3.944, 8.546, 6.48], [8.709, 7.185, 7.597], [1.495, 10.033, 4.614], [2.955, 6.385, 8.31], [6.169, 7.484, 9.261], [5.712, 5.482, 6.532], [5.808, 5.004, 1.228], [1.832, 3.834, 7.522], [3.59, 2.603, 10.079], [5.808, 2.47, 5.877], [8.818, 3.423, 6.758], [4.619, 7.758, 1.895], [1.122, 5.369, 0.173], [8.346, 1.66, 9.868]]}}, "structure_relaxed_by_dft": {"cubic_cell_side_angstrom": 10.437, "positions_angstrom": {"Ga": [[1.163, 6.872, 5.753], [6.514, 8.167, 4.601], [6.811, 10.065, 7.326], [5.908, 0.279, 0.806], [9.52, 2.086, 4.421], [7.856, 5.231, 3.771], [4.125, 9.664, 9.376], [2.279, 0.829, 7.5], [9.104, 6.866, 1.853], [1.087, 0.646, 10.43], [0.784, 4.743, 3.314], [4.367, 0.02, 3.795]], "O": [[7.838, 9.457, 4.334], [0.714, 2.932, 3.868], [4.376, 6.731, 5.544], [7.362, 6.387, 2.175], [1.759, 1.108, 5.775], [0.956, 8.293, 4.386], [7.654, 9.926, 1.199], [8.606, 1.639, 2.811], [6.137, 1.303, 7.153], [5.315, 6.658, 0.363], [2.67, 3.593, 5.864], [6.976, 1.899, 0.653], [9.707, 7.126, 5.862], [3.664, 10.087, 7.595], [0.184, 9.711, 6.17], [8.339, 0.32, 8.642], [1.912, 5.76, 4.417], [6.931, 4.605, 10.361], [5.263, 8.757, 3.313], [0.429, 9.707, 1.166], [7.991, 6.9, 9.531], [5.747, 9.062, 6.075], [4.671, 6.012, 2.754], [6.815, 2.016, 4.536], [0.22, 3.3, 7.278], [6.71, 3.999, 2.724], [10.231, 0.194, 3.873], [8.997, 1.688, 6.171], [1.655, 4.841, 1.703], [2.379, 9.606, 10.103], [4.544, 3.805, 0.688], [8.969, 5.361, 7.655], [8.435, 3.085, 8.747], [4.312, 7.784, 8.471], [2.531, 0.649, 3.334], [2.315, 4.502, 9.336], [3.351, 3.724, 3.322], [6.23, 9.294, 8.953], [9.617, 5.558, 3.105], [4.603, 1.033, 10.012], [6.988, 6.399, 4.987], [1.521, 5.644, 7.247], [2.157, 2.031, 0.5], [6.813, 3.951, 6.797], [8.766, 3.922, 4.932], [10.009, 8.214, 8.465], [2.975, 2.362, 8.242], [0.748, 0.537, 8.553], [5.075, 4.302, 5.155], [3.298, 9.364, 4.988], [4.326, 1.558, 4.981], [9.381, 8.433, 2.813], [9.749, 1.283, 0.503], [2.323, 7.778, 6.961], [2.831, 8.0, 2.008], [8.296, 8.983, 6.796], [9.863, 4.659, 0.009], [5.392, 0.952, 2.508], [2.249, 6.901, 9.956], [4.382, 5.274, 7.78], [0.16, 7.02, 0.775], [4.93, 9.12, 0.642], [6.656, 6.855, 7.557]], "Ta": [[2.606, 2.4, 4.379], [9.234, 10.232, 2.112]], "Ti": [[9.821, 9.871, 7.808], [8.43, 4.926, 9.441], [1.621, 8.243, 0.693], [9.446, 8.804, 4.926], [6.823, 2.184, 2.721], [3.818, 5.338, 4.255], [3.97, 8.514, 6.463], [8.683, 7.183, 7.591], [1.5, 10.011, 4.621], [2.966, 6.372, 8.299], [6.157, 7.494, 9.279], [5.735, 5.498, 6.508], [5.792, 4.995, 1.253], [1.852, 3.823, 7.507], [3.563, 2.623, 10.076], [5.786, 2.486, 5.889], [8.815, 3.4, 6.766], [4.609, 7.738, 1.884], [1.137, 5.348, 0.152], [8.328, 1.662, 9.873]]}}, "run_times": ["melt and quench on the learned potential PET-MAD-S 1.6 (with VASP's single points, to correct its pressure), 6 runs (97 to 103 atoms): 3,439 to 9,560 s each on 4 vCPUs (AMD EPYC, Intel Xeon).", "r²SCAN+rVV10 relaxation in VASP, 6 runs (97 to 103 atoms): 1,002 to 18,035 s each on 16 vCPUs (AMD EPYC, Intel Xeon).", "r²SCAN response to a field in VASP, 4 runs (97 to 102 atoms): 1,404 to 2,328 s each on 16 vCPUs (AMD EPYC, Intel Xeon).", "r²SCAN+rVV10 force constants in VASP, 4 runs (97 to 102 atoms): 1,462 to 3,755 s each on 16 vCPUs (AMD EPYC, Intel Xeon).", "r²SCAN+rVV10 elastic constants in VASP, 6 runs (97 to 103 atoms): 2,447 to 6,187 s each on 16 vCPUs (AMD EPYC, Intel Xeon).", "HSE06 levels in VASP, 4 runs (97 to 102 atoms): 280 to 345 s each on 16 vCPUs (AMD EPYC).", "r²SCAN optical spectrum in VASP, 4 runs (97 to 102 atoms): 770 to 985 s each on 16 vCPUs (AMD EPYC)."]}